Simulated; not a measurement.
{"formula": "BaMo3O10", "space_group": "P2_1/c", "property": "Seebeck coefficient against doping and temperature", "of": {"carriers": "electrons"}, "method": {"name": "Boltzmann equation at a constant relaxation time, on HSE06's bands with spin–orbit coupling, as our own script fitted them to its levels and r²SCAN's", "program": "The DFT code and BoltzTraP2 26.3.1", "known_error": "In our only tests with gaps over 1 eV in r²SCAN, on three oxides and TiCoSb, whose gaps reach 2.2 eV, it fell short of all 14 measured coefficients, typically by a third. Our checks add no k-points between the lines that a note describes, so a value can occasionally be off by several times what they show, above all where many bands cross near an edge, as in a supercell."}, "notes": ["Each mass is that of one parabolic band with as many electrons and the same conductivity or Seebeck coefficient.", "While one sign of carrier conducts, the coefficient depends on how the relaxation time changes with energy, and not on its length. The second set of values has scattering in proportion to the density of states, which in doped crystals missed measurements by more, nearly always falling short, and sometimes had the wrong sign.", "The highest power factor is sought among the dopings of 10¹⁷ to 10²¹ per cm³ that give the coefficient the carriers' own sign, and leave the Fermi level within 0.5 eV of the gap.", "Doping only moves the Fermi level in the static crystal's bands, which is crude at 10²¹ per cm³. Phonon drag and polarons are left out, and whether the crystal can be so doped or so heated isn't calculated.", "The remaining notes are on the crystal's structure and ground state.", "The gap in r²SCAN is typically 20 to 30% too narrow, by our tests."], "caution": "Some of these results are doubtful; see the notes after them.", "structure": {"cell": {"a": 7.063, "b": 7.571, "c": 15.136, "beta": 106.34}, "sites": [["Ba", "4e", 0.1779, 0.1276, 0.3165], ["Mo", "4e", 0.2817, 0.1371, 0.6002], ["Mo", "4e", 0.3296, 0.6474, 0.6348], ["Mo", "4e", 0.3479, 0.6276, 0.4148], ["O", "4e", 0.1068, 0.1468, 0.6607], ["O", "4e", 0.111, 0.6113, 0.6617], ["O", "4e", 0.1464, 0.1297, 0.4877], ["O", "4e", 0.189, 0.6153, 0.3066], ["O", "4e", 0.1961, 0.636, 0.4909], ["O", "4e", 0.3439, 0.6127, 0.1195], ["O", "4e", 0.3663, 0.1205, 0.1149], ["O", "4e", 0.4318, 0.1128, 0.929], ["O", "4e", 0.4332, 0.6394, 0.9157], ["O", "4e", 0.4953, 0.135, 0.7577]], "relaxed_in": "r²SCAN", "starting_structure": "a calculated one from the Materials Project"}, "values": {"net_doping_per_cm3": [1e+18, 1e+19, 1e+20, 1e+21], "seebeck_coefficient_microvolt_per_K": {"300 K": [-622, -424, -234, -69], "600 K": [-696, -498, -301, -105], "900 K": [-723, -524, -326, -122]}, "seebeck_coefficient_with_scattering_by_density_of_states_microvolt_per_K": {"300 K": [-559, -362, -182, -89], "600 K": [-684, -486, -295, -130], "900 K": [-730, -532, -335, -140]}, "seebeck_coefficient_by_axis_microvolt_per_K": {"best conducting": {"300 K": [-633, -435, -245, -75], "600 K": [-705, -506, -309, -110], "900 K": [-729, -530, -331, -125]}, "second": {"300 K": [-577, -379, -185, 13], "600 K": [-627, -429, -229, -11], "900 K": [-651, -453, -253, -40]}, "third": {"300 K": [-544, -346, -150, null], "600 K": [null, null, null, null], "900 K": [null, null, null, null]}}, "conductivity_over_relaxation_time_1e18_per_ohm_m_s": {"300 K": [0.017, 0.17, 1.6, 14], "600 K": [0.015, 0.15, 1.5, 13], "900 K": [0.013, 0.13, 1.3, 12]}, "conductivity_over_relaxation_time_by_axis_1e18_per_ohm_m_s": {"best conducting": {"300 K": [0.042, 0.42, 4.2, 39], "600 K": [0.04, 0.4, 4.0, 38], "900 K": [0.038, 0.38, 3.7, 35]}, "second": {"300 K": [0.007, 0.069, 0.62, 2.3], "600 K": [0.0038, 0.038, 0.35, 1.6], "900 K": [0.0025, 0.025, 0.23, 1.3]}, "third": {"300 K": [0.0018, 0.017, 0.14, null], "600 K": [null, null, null, null], "900 K": [null, null, null, null]}}, "fermi_level_above_the_conduction_band_bottom_eV": {"300 K": [-0.12, -0.06, 0.01, 0.12], "600 K": [-0.3, -0.18, -0.06, 0.11], "900 K": [-0.49, -0.31, -0.13, 0.1]}, "conductivity_mass_in_electron_masses": {"300 K": [1.7, 1.7, 1.7, 2.0], "600 K": [1.9, 1.9, 1.9, 2.1], "900 K": [2.1, 2.1, 2.1, 2.3]}, "seebeck_mass_in_electron_masses": {"300 K": [2.7, 2.7, 2.8, 2.4], "600 K": [2.4, 2.4, 2.4, 1.9], "900 K": [2.0, 2.0, 1.9, 1.5]}, "highest_power_factor_over_relaxation_time_1e10_W_per_m_K2_s": {"300 K": 11, "600 K": 19, "900 K": 22}, "doping_at_that_power_factor_per_cm3": {"300 K": 3e+20, "600 K": 4e+20, "900 K": 5e+20}, "seebeck_coefficient_at_that_power_factor_microvolt_per_K": {"300 K": -152, "600 K": -177, "900 K": -188}, "gap_of_these_bands_eV": 3.76}, "ground_state": {"method": "r²SCAN", "program": "dft", "energy_above_hull_meV_per_atom": 6, "magnetic_order": "none"}, "notes_on_the_results": {"notes": ["The bands are r²SCAN's, corrected by a fit to HSE06's own levels at 34 k-points. Near the edges the fit misses a point that is left out of it by about 6 meV, on average.", "The bands have a gap of 3.76 eV, against a gap of 2.75 eV in r²SCAN with spin–orbit coupling.", "The sums count the calculated bands' states within 1.2 eV of the band edges, with BoltzTraP2's limit on the Fermi function's argument (fd._FD_XMAX) set to 60. For the second set, our script finds the mean squared velocity at each energy in bins of 0.005 meV, on up to eight randomly shifted k-meshes.", "BoltzTraP2 interpolated the bands from 575 k-points that symmetry leaves distinct, and misses further points near the edges by about 1 meV. The crystal's lattice planes lie up to 14.5 Å apart, so each k-point near a band edge was put on a line of 16 across the zone, at right angles to those planes. As a check, the sums were repeated with lines of half as many, and with a Fourier series that is smoother from one line to the next, each time with other random shifts. That changes the given tables of Seebeck coefficients and conductivities by 2% or less, with a coefficient's size taken as at least 86 μV/K and at most 500. The values along an axis are null wherever it conducts under 2% as well as the best, since the fit's errors of a few meV can exceed the bands' own dispersion along it.", "The values without an axis are for grains of all orientations side by side. In so low a symmetry the axes are the conductivity's principal ones, which are found anew at each doping and temperature. It can conduct under 5% as well along the second and along the third as it does at best, so the coefficient there is of little use.", "The remaining notes are on the crystal's structure and ground state.", "The crystal's relaxation began in space group P2_1 with 56 atoms in the primitive cell, and ended within 0.03 Å of the higher symmetry of space group P2_1/c."]}, "run_times": {"this_property": ["r²SCAN+SOC single point with band energies, 9 runs (56 atoms, 18 k-points): from 66 s (bands at 4 k-points) to 4.6 min (bands at 29 k-points) on 16 vCPUs (AMD EPYC), summing to 23 min.", "Gaussian-process model of a hybrid's correction to the bands, 3 runs: 1 to 2 s each on 4 vCPUs (AMD EPYC), summing to 5 s.", "HSE06+SOC single point with band energies, 5 runs (56 atoms, 9 k-points, bands at 6 k-points, light settings): 13 to 16 min each on 32 vCPUs (Intel Xeon), summing to 72 min.", "r²SCAN+SOC single point with band energies, 13 runs (56 atoms, 18 k-points): from 3.9 min to 12 min (both of those: bands at 33 k-points) on 16 vCPUs (Intel Xeon), summing to 93 min.", "BoltzTraP2, band interpolation and Boltzmann transport, 3 runs (56 atoms, 50 bands): from 17 s (291 irreducible k-points) to 36 s (575 irreducible k-points) on 4 vCPUs (AMD EPYC), summing to 82 s.", "Together these used 69 vCPU-hours."]}}